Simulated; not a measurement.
{"formula": "La2Pt4CuZn3", "space_group": "P-4m2", "property": "optical response and colour of a metal", "method": {"name": "r²SCAN", "program": "dft", "known_error": "In our tests on 21 metals, its reflectance near 633 nm missed the measured one by 4 percentage points in the median, but by 19 to 28 in copper, TiN and AuAl₂, and in an earlier test by 38 in VN."}, "notes": ["The spectrum is that of independent particles, without local fields or spin–orbit coupling. The free electrons' damping isn't calculated, but taken as 0.1 eV. The transitions between bands are smeared by 0.1 eV, and their lifetimes, which would smooth peaks and dips, are left out.", "A reflectance is a flat surface's at normal incidence, and the colour is that of its mirror reflection in daylight. They and ε are means over polarisations. The film is free-standing and has that mean ε, and the sunlight is AM1.5G. The sphere is far smaller than the wavelength, and a value for a range is a mean over photon energy. The dip is the lowest clear local minimum from 390 to 750 nm, and its place is only rough.", "r²SCAN misplaces the f levels of La, so the transitions from or to them are unreliable.", "The lowest plasmon is taken as the first energy at which ε₁ rises through zero with an ε₂ under 2, or under 5 if that zero is sharp. The strongest peak of energy loss can lie far higher. Over 8 eV ε₁ often grazes zero, so the plasmon can be many eV wide, and another zero could have counted. Its energy hasn't been tested against measurement."], "structure": {"cell": {"a": 4.184, "c": 10.798}, "sites": [["La", "2g", 0, 0.5, 0.251], ["Pt", "1a", 0, 0, 0], ["Pt", "1b", 0.5, 0.5, 0], ["Pt", "2g", 0, 0.5, 0.638], ["Cu", "1c", 0.5, 0.5, 0.5], ["Zn", "1d", 0, 0, 0.5], ["Zn", "2g", 0, 0.5, 0.8694]], "relaxed_in": "r²SCAN", "starting_structure": "a calculated one from the Alexandria database"}, "values": {"unscreened_plasma_energy_of_free_electrons_eV": 4.02, "least_unscreened_plasma_energy_over_polarisations_eV": 3.51, "polarisation_of_plasmon_and_onset": "across c", "lowest_plasmon_eV": 10.91, "interband_onset_eV": null, "reflectance_percent": {"450 nm": 51, "550 nm": 49, "633 nm": 56, "650 nm": 58}, "permittivity_at_633_nm": {"ε1": -5.1, "ε2": 15}, "dip_in_reflectance": {"wavelength_nm": 520, "reflectance_percent": 47}, "interband_ε2": {"0.5 eV": 54, "0.75 eV": 54, "1 eV": 49, "1.25 eV": 32, "1.5 eV": 22, "2 eV": 14, "3 eV": 13, "5 eV": 6.8}, "plasmonic_quality_−ε1/ε2_at_633_nm": 0.34, "colour_CIELAB": {"L*": 76, "a*": 5, "b*": 0, "C*": 5}, "sunlight_absorbed_by_an_opaque_piece_percent": 39, "daylight_through_a_10_nm_film_percent": 31, "width_of_hyperbolic_range_eV": 0.0, "absorption_of_a_small_sphere_in_water_um2_per_um3": {"400 to 700 nm": 18, "700 to 1350 nm": 5.1}, "mean_interband_ε2_from_800_to_2500_nm": 43}, "ground_state": {"method": "r²SCAN", "program": "dft", "energy_above_hull_meV_per_atom": 40, "magnetic_order": "none"}, "notes_on_the_results": {"notes": ["The free electrons' plasma energy is 4.02 eV (4.2 across c and 3.5 along c). The plasmon is given for light polarised across c, where the crystal conducts best. That polarisation's ε₁ first rises through zero at 7.56 eV, but with an ε₂ of 3.1 that is too damped to count as a plasmon. With such a loss a zero counts only if its width is under a fifth of its energy, and this one's width is 4.00 eV. The lowest zero that is sharp, or has little loss, is the plasmon at 10.91 eV.", "For light polarised across c, the ε₂ of the transitions between bands is already over 1 at 0.3 eV, the lowest energy that is looked at, so no onset is given. A clear window, in which it stays under 1 just above the plasmon, is looked for only where the plasmon lies under 5 eV.", "At 633 nm, depending on the polarisation, it reflects 59% across c and 52% along c, a contrast of 6 points by the unrounded values.", "The absorption of a small sphere of it in water has no strong, clear peak between 0.5 and 5 eV, but rises to 78 μm² per μm³ by 5 eV. The sphere's plasmon needs ε₁ near −3.5 and a small ε₂.", "From 2.29 eV to 3.04 eV, ε₁ is negative for one polarisation and positive for another, and that is the widest of several such stretches. But to count as hyperbolic it has to be larger in size than ε₂ in both, and no such range is 0.05 eV wide. Within that stretch it comes nearest at 2.88 eV, where ε is −3.7 + 13i across c and 3.0 + 13i along c."]}, "run_times": {"this_property": ["r²SCAN single point with independent-particle optics (10 atoms, 324 k-points, 162-point k-mesh for the optics, 178 bands, k·p interpolation between the k-points): 2.4 min on 4 vCPUs (AMD EPYC)."]}}